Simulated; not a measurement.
{"formula": "NiRh6Ir", "space_group": "P4/mmm", "property": "Mössbauer parameters", "of": {"nucleus": "193Ir"}, "method": {"name": "r²SCAN", "program": "dft", "known_error": "These runs use the DFT code's usual PAW data, as the ground state did."}, "notes": ["The hyperfine field rests on the calculated magnetic order, leaves out its orbital and dipolar parts, which can be as large, and isn't given as a value. It has hardly been tested at this nucleus, and may be several times off.", "Spin–orbit coupling is left out, which can move the gradients at and beside Ir. In our tests it moved some heavy elements' by next to nothing, and Bi's in Bi₂Se₃ by over half.", "The gradients are those of the magnetic state, whose order, uneven filling of the orbitals or slight distortion can give a site a gradient or an asymmetry that the structure's symmetry forbids.", "The remaining notes are on the crystal's structure and ground state.", "r²SCAN can give a metal moments that are too large, or that the real one lacks, and can choose the wrong order."], "structure": {"cell": {"a": 3.783, "c": 7.529}, "sites": [["Ni", "1a", 0, 0, 0], ["Rh", "1c", 0.5, 0.5, 0], ["Rh", "1d", 0.5, 0.5, 0.5], ["Rh", "4i", 0, 0.5, 0.2476], ["Ir", "1b", 0, 0, 0.5]], "relaxed_in": "r²SCAN", "starting_structure": "a calculated one from the Alexandria database"}, "values": {"sites": {"Ir": {"isomer_shift_mm_per_s": 0.73, "quadrupole_splitting_mm_per_s": -0.21, "Vzz_1e21_V_per_m2": -1.36, "asymmetry": 0, "Vzz_axis": "along c", "contact_hyperfine_field_T": null}}}, "ground_state": {"method": "r²SCAN", "program": "dft", "energy_above_hull_meV_per_atom": 19, "magnetic_order": "antiferromagnetic"}, "notes_on_the_results": {"notes": ["The parameters are for atoms at rest. Velocities are for the γ ray of 73 keV. The splitting has the sign of eQVzz, for the ground level's tabulated quadrupole moment Q of +751 mb (Stone, IAEA, INDC(NDS)-0833, 2021).", "At Ir the calculation gives a contact hyperfine field of zero.", "By Löwdin's projections in the DFT code, Ir's d orbitals hold 7.81 electrons, and dxy + dx²−y² − (dxz + dyz)/2 − dz² is +0.01, with z along the axis of Vzz. These counts move charge from anions to cations, so they compare only between sites with like neighbours, and to about 0.03 electron. A positive imbalance makes Vzz more positive, but uneven p orbitals, which aren't counted, often outweigh it.", "The isomer shift is against Ir metal, from the density at the nucleus by a straight line that is fitted to the measured shifts of 7 sites. So few sites make the known error itself unsure, and five of them are complex ions, which we calculated in salts of our own choice."]}, "run_times": {"this_property": ["r²SCAN single point with electric field gradients (32 atoms, 256 k-points, spin-polarised): 5.6 min on 16 vCPUs (Intel Xeon).", "r²SCAN single point with electric field gradients on a coarser k-mesh as a check (32 atoms, 128 k-points, spin-polarised): 92 s on 16 vCPUs (Intel Xeon).", "r²SCAN single point (32 atoms, 196 k-points, spin-polarised): 89 s on 16 vCPUs (AMD EPYC).", "Together these used 2.3 vCPU-hours."]}}